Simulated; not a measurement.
{"formula": "Li2SrSnO4", "space_group": "I-42m", "property": "spin–orbit splittings at the band edges", "method": {"name": "r²SCAN with spin–orbit coupling", "program": "dft", "known_error": "In our tests on 11 semiconductors with no atom heavier than tellurium, r²SCAN's split-off energies were typically 5% under the measured ones (in Carrier and Wei, arXiv:cond-mat/0403409), while its gaps are usually too narrow, and its spin splittings have had only one test against measurement (Sakano et al., arXiv:1205.3005)."}, "notes": ["The bands, and so the gap, were made self-consistent with spin–orbit coupling, with no atom moved.", "The remaining notes are on the crystal's structure and ground state.", "The gap in r²SCAN is typically 20 to 30% too narrow, by our tests."], "structure": {"cell": {"a": 5.419, "c": 6.913}, "sites": [["Li", "4d", 0, 0.5, 0.25], ["Sr", "2a", 0, 0, 0], ["Sn", "2b", 0, 0, 0.5], ["O", "8i", 0.2095, 0.2095, 0.336]], "relaxed_in": "r²SCAN", "starting_structure": "a calculated one, made by putting other elements into a structure from the Materials Project or the Crystallography Open Database and relaxing it with the learned potential PET-OMat"}, "values": {"r²SCAN_gap_without_the_coupling_eV": 3.5, "r²SCAN_gap_with_the_coupling_eV": 3.48, "valence_top_at": "Γ", "conduction_bottom_at": "Γ", "valence_spin_splitting_meV": 0, "valence_spin_splitting_coefficient_α_eV_Å": "under 0.05", "conduction_spin_splitting_meV": 0, "conduction_spin_splitting_coefficient_α_eV_Å": "under 0.05"}, "ground_state": {"method": "r²SCAN", "program": "dft", "energy_above_hull_meV_per_atom": 48, "magnetic_order": "none"}, "notes_on_the_results": {"notes": ["Without the coupling, the valence edge at Γ has three levels within 86 meV. With it, the second pair of levels there lies 25 meV lower than the first, and the third 110 meV lower. The closest fit to one threefold level has a split-off energy of 49 meV. That doesn't count as a value, since unrelated levels can fit so small an energy by chance.", "Without the coupling, the conduction edge isn't a threefold level that lies clear of the other bands, so it gets no split-off energy.", "Spins at the valence edge: the band's two branches lie within 1 meV of each other. Near Γ they have no splitting that is linear in k, or one with a coefficient under 0.05 eV Å.", "Spins at the conduction edge: the band's two branches lie within 1 meV of each other. Near Γ they have no splitting that is linear in k, or one with a coefficient under 0.05 eV Å."]}, "run_times": {"this_property": ["r²SCAN+SOC single point with band energies (8 atoms, 5×5×5 k-mesh, with a search for the band edges over many further k-points): 11 s on 16 vCPUs (Intel Xeon)."]}}